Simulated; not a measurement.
{"formula": "TeSO4", "space_group": "C2/c", "property": "relaxed structure and formation energy", "method": {"name": "r²SCAN+rVV10", "program": "dft", "known_error": "On crystals of molecules or chains in our tests, it missed measured formation enthalpies by 0.07 eV per atom and volumes by 3% on average. Its competing phases and elements may have used any of our builds. Put on one zero, their energies agreed within 0.13 meV per atom in nine of ten, but about one magnetic run in fifty ended in another state."}, "notes": ["A learned potential took the relaxation's first steps, and DFT finished it. No distortion of lower symmetry was looked for, except any that an order of spins or orbitals brings, so the crystal may be unstable against one.", "The values with spin–orbit coupling rest on a further run, with no atom moved. All the others leave it out.", "The hull is built from a list of measured and predicted phases of these elements, in the same method. Most of those were relaxed by a learned potential and then loosely by DFT, which in a few left the potential's cell as it was.", "A label such as O1 counts that element's sites, in the structure's order.", "The gap in r²SCAN+rVV10 is typically 20 to 30% too narrow, by our tests."], "values": {"formation_energy_eV_per_atom": -1.032, "energy_above_hull_meV_per_atom": 163, "cohesive_energy_eV_per_atom": 3.86, "band_gap_eV": 2.71, "gap_is_direct": false, "least_direct_gap_eV": 2.88, "density_g_per_cm3": 3.32, "volume_Å3_per_atom": 18.67, "magnetic_order": "none", "formation_energy_with_spin_orbit_eV_per_atom": -1.023, "band_gap_with_spin_orbit_eV": 2.71, "least_direct_gap_with_spin_orbit_eV": 2.88, "dimensions_of_bonding": 1, "is_polar": false, "nearest_neighbours_Å": {"S–O": 1.45, "Te–O": 1.91}, "neighbours": {"Te": "4 O (2 at 1.91 and 2 at 2.08 Å)", "S": "2 O at 1.45 Å (115° apart)", "O1": "1 S at 1.45 Å", "O2": "2 Te at 1.91 and 2.08 Å (103° apart)"}, "lowest_mixture_of_other_formulas": [{"formula": "Te2SO7", "space_group": "Pmn2_1", "share_of_atoms": 0.556, "formation_energy_eV_per_atom": -1.266, "structure_is_from": "the Materials Project"}, {"formula": "TeSO5", "space_group": "P-1", "share_of_atoms": 0.389, "formation_energy_eV_per_atom": -1.263, "structure_is_from": "the Materials Project"}, {"formula": "S", "share_of_atoms": 0.056}], "energy_above_that_mixture_meV_per_atom": 163}, "structure": {"cell": {"a": 7.769, "b": 12.045, "c": 5.235, "beta": 113.85}, "sites": [["Te", "4e", 0, 0.0704, 0.25], ["S", "4e", 0, 0.3994, 0.25], ["O", "8f", 0.091, 0.3349, 0.5028], ["O", "8f", 0.1564, 0.0345, 0.6704]], "relaxed_in": "r²SCAN+rVV10", "before_relaxation": {"source": "a calculated one from the Alexandria database", "space_group": "C2/c", "cell": {"a": 7.979, "b": 12.961, "c": 5.347, "beta": 110.98}, "sites": [["Te", "4e", 0, 0.064, 0.25], ["S", "4e", 0, 0.3887, 0.25], ["O", "8f", 0.0838, 0.3294, 0.4941], ["O", "8f", 0.1533, 0.0318, 0.6544]]}}, "notes_on_the_results": {"notes": ["Through its 4 O, Te shares edges with 2 Te. That count leaves out S.", "The strongest bonds, judged by their lengths, form chains and separate SO₂ groups, and the shortest contact between those is S–O at 2.65 Å.", "The formation energy is relative to trigonal Te, orthorhombic S₈ and O₂ molecules.", "Another structure of this formula, one built by analogy with a form of TeSeO₄, in space group Ima2, whose strongest bonds, judged by their lengths, form a three-dimensional network, lies 72 meV per atom below the crystal. That structure has a formation energy of −1.104 eV per atom and 14.5 Å³ per atom, and is listed with 12 atoms in its primitive cell. On its own mesh of k-points, that structure's gap is 3.6 eV in r²SCAN+rVV10.", "No moments survive from a start with parallel spins.", "The band gap is indirect, from the zone-boundary point k = (0, 1, 0) to Γ. The least direct gap lies at a point near k = (0, 0.56, 0). Here k is in the reciprocal axes of the conventional cell."]}, "run_times": {"relaxation_and_ground_state": ["The learned potential PET-MAD, first guess at the structure, which DFT may not use (12 atoms): 19 s on 4 vCPUs (AMD EPYC).", "r²SCAN+rVV10 single point, 2 runs (12 atoms): 9 s (24 k-points) and 13 s (45 k-points, spin-polarised) on 4 vCPUs (AMD EPYC).", "r²SCAN+rVV10 relaxation, 2 runs (12 atoms): 11 s (200 k-points, 2 steps) and 12 s (45 k-points, 9 steps) on 16 vCPUs (AMD EPYC).", "r²SCAN+rVV10 single point with band energies (12 atoms, 45 k-points, bands at 93 k-points): 11 s on 16 vCPUs (AMD EPYC).", "r²SCAN+rVV10 single point with band energies, 2 runs (12 atoms, 45 k-points): 9 s (bands at 10 k-points) and 12 s (bands at 30 k-points) on 4 vCPUs (AMD EPYC).", "r²SCAN+rVV10+SOC single point with band energies (12 atoms, 24 k-points, bands at 13 k-points): 9 s on 16 vCPUs (AMD EPYC).", "Together these used 16 vCPU-minutes."]}}